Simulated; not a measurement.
{"formula": "MgTaB4", "space_group": "Immm", "property": "plasma frequency and Fermi velocity", "method": {"name": "r²SCAN", "program": "The DFT code and BoltzTraP2 26.3.1", "known_error": "In our tests on 28 metals, its plasma frequencies missed the measured ones by 13% in the median and were mostly too high, most of all in the magnets Fe and FeSn, at 1.7 and 2.6 times the measured."}, "notes": ["BoltzTraP2 interpolated the bands from 645 irreducible k-points. The sums over the Fermi surface are at 300 K, without spin–orbit coupling. The plasma frequency is Drude's, unscreened. All electrons are taken to have one mean free path λ, which isn't calculated. Correlations that make electrons heavier are left out."], "values": {"plasma_frequency_eV": 5.56, "rms_fermi_velocity_1e5_m_per_s": 7.93, "resistivity_times_mean_free_path_1e-16_ohm_m2": 13.2, "lowest_plasma_frequency_eV": 4.14, "highest_plasma_frequency_eV": 6.38, "resistivity_times_mean_free_path_along_best_axis_1e-16_ohm_m2": 10.1, "resistivity_times_mean_free_path_along_worst_axis_1e-16_ohm_m2": 23.1}, "structure": {"cell": {"a": 3.052, "b": 5.306, "c": 6.788}, "sites": [["Mg", "2a", 0, 0, 0], ["Ta", "2c", 0.5, 0.5, 0], ["B", "8l", 0, 0.3346, 0.2511]], "relaxed_in": "r²SCAN", "starting_structure": "a calculated one from the Open Quantum Materials Database"}, "ground_state": {"method": "r²SCAN", "program": "dft", "energy_above_hull_meV_per_atom": 37, "magnetic_order": "none"}, "notes_on_the_results": {"notes": ["The plasma frequency is 6.38 eV along b, 5.90 along c and 4.14 along a, with a root mean square of 5.56. On their own k-mesh, these sums have 0.17 states per eV and atom at the Fermi level.", "The resistivity times λ is 10.1 × 10⁻¹⁶ Ω m² along b, 11.7 along c and 23.1 along a, with a harmonic mean of 13.2."]}, "run_times": {"this_property": ["r²SCAN single point with band energies, 2 runs (6 atoms, 864 k-points): 9 s (bands at 200 k-points) and 14 s (bands at 320 k-points) on 4 vCPUs (AMD EPYC).", "r²SCAN single point with band energies (6 atoms, 864 k-points, bands at 645 k-points): 7 s on 16 vCPUs (AMD EPYC).", "BoltzTraP2, band interpolation and Boltzmann transport, 2 runs (6 atoms): 8 s (3 bands, 200 irreducible k-points) and 13 s (4 bands, 645 irreducible k-points) on 4 vCPUs (AMD EPYC).", "Together these used 4.8 vCPU-minutes."]}}